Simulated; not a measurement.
{"formula": "Ba2Au2Zn15", "space_group": "R-3m", "property": "Mössbauer parameters", "of": {"nucleus": "197Au"}, "method": {"name": "r²SCAN", "program": "dft", "known_error": "Those of linear gold(I) were 11 to 38% too small, and those of square-planar gold(III) up to 1.9 mm/s off, most of all where the measured one is near zero."}, "notes": ["Spin–orbit coupling is left out, which can move the gradients at and beside Au. In our tests it moved some heavy elements' by next to nothing, and Bi's in Bi₂Se₃ by over half.", "The line was fitted to shifts from −1.47 to +2.45 mm/s, so one outside that range may be further off."], "structure": {"cell": {"a": 9.297, "c": 13.538}, "sites": [["Ba", "6c", 0, 0, 0.3446], ["Au", "6c", 0, 0, 0.1089], ["Zn", "9d", 0.5, 0, 0.5], ["Zn", "18f", 0.2814, 0, 0], ["Zn", "18h", 0.1651, 0.8349, 0.1742]], "relaxed_in": "r²SCAN", "starting_structure": "a calculated one from the Alexandria database"}, "values": {"sites": {"Au": {"isomer_shift_mm_per_s": null, "quadrupole_splitting_mm_per_s": 1.1, "Vzz_1e21_V_per_m2": 10.3, "asymmetry": 0, "Vzz_axis": "along c (towards a neighbouring Au)"}}}, "ground_state": {"method": "r²SCAN", "program": "dft", "energy_above_hull_meV_per_atom": 101, "magnetic_order": "none"}, "notes_on_the_results": {"notes": ["The parameters are for atoms at rest. Velocities are for the γ ray of 77.3 keV. The splitting has the sign of eQVzz, for the ground level's tabulated quadrupole moment Q of +547 mb (Stone, IAEA, INDC(NDS)-0833, 2021).", "At Au the isomer shift comes out as +2.63 mm/s.", "At Au, a coarser mesh of k-points changes the quadrupole splitting by 0.07 mm/s.", "By Löwdin's projections in the DFT code, Au's d orbitals hold 9.77 electrons, and dxy + dx²−y² − (dxz + dyz)/2 − dz² is −0.01, with z along the axis of Vzz. These counts move charge from anions to cations, so they compare only between sites with like neighbours, and to about 0.03 electron. A positive imbalance makes Vzz more positive, but uneven p orbitals, which aren't counted, often outweigh it.", "The isomer shift is against a source in Pt, from the density at the nucleus by a straight line that is fitted to the measured shifts of 12 sites. It misses those by nearly a fifth of their range, so the shift isn't given as a value."]}, "run_times": {"this_property": ["r²SCAN single point with electric field gradients (19 atoms, 9×9×9 k-mesh): 2.5 min on 4 vCPUs (Intel Xeon).", "r²SCAN single point with electric field gradients on a coarser k-mesh as a check (19 atoms, 7×7×7 k-mesh): 71 s on 4 vCPUs (Intel Xeon).", "r²SCAN single point (19 atoms, 7×7×7 k-mesh): 14 s on 16 vCPUs (AMD EPYC).", "Together these used 18 vCPU-minutes."]}}